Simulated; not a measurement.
{"formula": "Ti6IrCu", "space_group": "I4/mmm", "property": "plasma frequency and Fermi velocity", "method": {"name": "r²SCAN", "program": "The DFT code and BoltzTraP2 26.3.1", "known_error": "In our tests on 28 metals, its plasma frequencies missed the measured ones by 13% in the median and were mostly too high, most of all in the magnets Fe and FeSn, at 1.7 and 2.6 times the measured."}, "notes": ["BoltzTraP2 interpolated the bands from 387 irreducible k-points. The sums over the Fermi surface are at 300 K, without spin–orbit coupling. The plasma frequency is Drude's, unscreened. All electrons are taken to have one mean free path λ, which isn't calculated. Correlations that make electrons heavier are left out."], "structure": {"cell": {"a": 4.283, "c": 13.735}, "sites": [["Ti", "4e", 0, 0, 0.2497], ["Ti", "8g", 0, 0.5, 0.1154], ["Ir", "2a", 0, 0, 0], ["Cu", "2b", 0, 0, 0.5]], "relaxed_in": "r²SCAN", "starting_structure": "a calculated one from the Alexandria database"}, "values": {"plasma_frequency_eV": 2.98, "rms_fermi_velocity_1e5_m_per_s": 2.28, "resistivity_times_mean_free_path_1e-16_ohm_m2": 13.9, "lowest_plasma_frequency_eV": 2.61, "highest_plasma_frequency_eV": 3.14, "resistivity_times_mean_free_path_along_best_axis_1e-16_ohm_m2": 12.7, "resistivity_times_mean_free_path_along_worst_axis_1e-16_ohm_m2": 17.2}, "ground_state": {"method": "r²SCAN", "program": "dft", "energy_above_hull_meV_per_atom": 44, "magnetic_order": "none"}, "notes_on_the_results": {"notes": ["The plasma frequency is 3.14 eV in the ab plane and 2.61 along c, with a root mean square of 2.98. On their own k-mesh, these sums have 1.03 states per eV and atom at the Fermi level.", "The resistivity times λ is 12.7 × 10⁻¹⁶ Ω m² in the ab plane and 17.2 along c, with a harmonic mean of 13.9."]}, "run_times": {"this_property": ["r²SCAN single point with band energies, 2 runs (8 atoms, 400 k-points): 15 s (bands at 65 k-points) and 21 s (bands at 161 k-points) on 4 vCPUs (AMD EPYC).", "r²SCAN single point with band energies, 3 runs (8 atoms, 400 k-points): from 10 s (bands at 320 k-points) to 14 s (bands at 387 k-points) on 16 vCPUs (AMD EPYC), summing to 36 s.", "BoltzTraP2, band interpolation and Boltzmann transport, 3 runs (8 atoms, 8 bands): from 5 s (65 irreducible k-points) to 5 s (387 irreducible k-points) on 4 vCPUs (AMD EPYC), summing to 15 s.", "Together these used 13 vCPU-minutes."]}}